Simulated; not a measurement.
{"formula": "ZnFeGeO4", "space_group": "P4_122", "property": "electric field gradients and quadrupole couplings", "method": {"name": "r²SCAN+U (U = 2.5 eV on Fe)", "program": "dft", "known_error": "In our tests on 74 crystals, none a known magnet or with a U, 83 quadrupole couplings lay typically 10% from the measured ones, but small ones can be far off, and in four salts with nearly degenerate d orbitals Fe's Mössbauer splittings were mostly 1.6 to 3 times too large."}, "notes": ["The gradients are for atoms at rest. Vzz is the tensor's principal value of largest size. A coupling is the size of eQVzz/h, for the isotope's tabulated quadrupole moment Q (Stone, IAEA, INDC(NDS)-0833, 2021). A site's number counts its element's sites in the structure's order.", "The gradients are those of the magnetic state, whose order, uneven filling of the orbitals or slight distortion can give a site a gradient or an asymmetry that the structure's symmetry forbids. Where it makes a site's atoms differ, the largest is given. An NQR line leaves out the hyperfine field of that order, which would split it.", "The remaining notes are on the crystal's structure and ground state.", "In our tests on oxides, the gap in r²SCAN with a U missed measured ones by 0.5 eV on average, and was about as often too wide as too narrow.", "r²SCAN+U can choose the wrong magnetic order, or give one to a crystal that really has none."], "caution": "The crystal's structure or ground state is in some doubt; see the notes after the results.", "values": {"sites": {"Zn": {"Vzz_1e21_V_per_m2": 2.55, "asymmetry": 0.71, "Vzz_axis": "at 73° to its shortest bond (to O)", "isotope": "67Zn", "quadrupole_coupling_size_MHz": 7.53, "highest_NQR_line_MHz": 2.09}, "Fe": {"Vzz_1e21_V_per_m2": 19.2, "asymmetry": 0.07}, "Ge": {"Vzz_1e21_V_per_m2": 0.88, "asymmetry": 0.34, "isotope": "73Ge", "quadrupole_coupling_size_MHz": 4.19, "highest_NQR_line_MHz": 0.691}, "O1": {"Vzz_1e21_V_per_m2": 6.71, "asymmetry": 0.45, "isotope": "17O", "quadrupole_coupling_size_MHz": 4.15, "highest_NQR_line_MHz": 1.2}, "O2": {"Vzz_1e21_V_per_m2": -6.35, "asymmetry": 0.32, "isotope": "17O", "quadrupole_coupling_size_MHz": 3.93, "highest_NQR_line_MHz": 1.16}}}, "structure": {"cell": {"a": 6.018, "c": 8.158}, "sites": [["Zn", "4c", 0.2525, 0.2525, 0.375], ["Fe", "4a", 0, 0.2458, 0], ["Ge", "4b", 0.5, 0.2487, 0], ["O", "8d", 0.0327, 0.2754, 0.7446], ["O", "8d", 0.2737, 0.4793, 0.9826]], "relaxed_in": "r²SCAN+U (U = 2.5 eV on Fe)", "starting_structure": "a calculated one from the Open Quantum Materials Database"}, "ground_state": {"method": "r²SCAN+U", "program": "dft", "energy_above_hull_meV_per_atom": 6, "magnetic_order": "antiferromagnetic"}, "notes_on_the_results": {"notes": ["The remaining notes are on the crystal's structure and ground state.", "The electrons with a U may settle in several states, and this is the lowest that a search found in this cell."]}, "run_times": {"this_property": ["r²SCAN+U single point with electric field gradients (56 atoms, 72 k-points, spin-polarised): 70 s on 16 vCPUs (AMD EPYC)."]}}